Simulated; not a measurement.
{"formula": "LaSc4S6", "space_group": "Cmcm", "property": "optical response and colour of a metal", "method": {"name": "r²SCAN", "program": "dft", "known_error": "In our tests on 21 metals, its reflectance near 633 nm missed the measured one by 4 percentage points in the median, but by 19 to 28 in copper, TiN and AuAl₂, and in an earlier test by 38 in VN."}, "notes": ["The spectrum is that of independent particles, without local fields or spin–orbit coupling. The free electrons' damping isn't calculated, but taken as 0.1 eV. The transitions between bands are smeared by 0.1 eV, and their lifetimes, which would smooth peaks and dips, are left out.", "A reflectance is a flat surface's at normal incidence, and the colour is that of its mirror reflection in daylight. They and ε are means over polarisations. The film is free-standing and has that mean ε, and the sunlight is AM1.5G. The sphere is far smaller than the wavelength, and a value for a range is a mean over photon energy. The dip is the lowest clear local minimum from 390 to 750 nm, and its place is only rough.", "r²SCAN misplaces the f levels of La, so the transitions from or to them are unreliable.", "The lowest plasmon is taken as the first energy at which ε₁ rises through zero with an ε₂ under 2, or under 5 if that zero is sharp. The strongest peak of energy loss can lie far higher."], "structure": {"cell": {"a": 3.759, "b": 12.199, "c": 19.07}, "sites": [["La", "4c", 0, 0.1561, 0.25], ["Sc", "8f", 0, 0.0947, 0.6232], ["Sc", "8f", 0, 0.3589, 0.5393], ["S", "4a", 0, 0, 0], ["S", "4c", 0, 0.8313, 0.25], ["S", "8f", 0, 0.2683, 0.0863], ["S", "8f", 0, 0.4586, 0.6586]], "relaxed_in": "r²SCAN", "starting_structure": "a calculated one from the Alexandria database"}, "values": {"unscreened_plasma_energy_of_free_electrons_eV": 3.07, "least_unscreened_plasma_energy_over_polarisations_eV": 0.97, "polarisation_of_plasmon_and_onset": "along a", "lowest_plasmon_eV": 1.87, "interband_onset_eV": null, "width_of_clear_window_above_plasmon_eV": 0.0, "reflectance_percent": {"450 nm": 15, "550 nm": 8, "633 nm": 20, "650 nm": 25}, "permittivity_at_633_nm": {"ε1": -0.04, "ε2": 2.3}, "dip_in_reflectance": {"wavelength_nm": 540, "reflectance_percent": 8}, "interband_ε2": {"0.5 eV": 27, "0.75 eV": 13, "1 eV": 8.1, "1.25 eV": 8.5, "1.5 eV": 7.9, "2 eV": 2.0, "3 eV": 2.2, "5 eV": 7.9}, "plasmonic_quality_−ε1/ε2_at_633_nm": 0.02, "colour_CIELAB": {"L*": 40, "a*": 22, "b*": -11, "C*": 25}, "sunlight_absorbed_by_an_opaque_piece_percent": 58, "daylight_through_a_10_nm_film_percent": 83, "width_of_hyperbolic_range_eV": 0.36, "absorption_of_a_small_sphere_in_water_um2_per_um3": {"400 to 700 nm": 12, "700 to 1350 nm": 22}, "mean_interband_ε2_from_800_to_2500_nm": 11}, "ground_state": {"method": "r²SCAN", "program": "dft", "energy_above_hull_meV_per_atom": 15, "magnetic_order": "none"}, "notes_on_the_results": {"notes": ["The free electrons' plasma energy is 3.07 eV (3.8 along a, 3.6 along b and 1.0 along c). The plasmon is given for light polarised along a, where the crystal conducts best. With the transitions between bands, the lowest plasmon lies at 1.87 eV, where that polarisation's ε₁ rises through zero and ε₂, with the free electrons' part, is 1.7. By axis, the lowest plasmons are: 1.87 eV along a, 1.88 eV along b and none under 8 eV (a zero at 2.07 eV is too damped) along c.", "Up to 8 eV, the mean ε₂ of the transitions between bands has a local peak of 7.9 at 5.0 eV. For light polarised along a, the ε₂ of the transitions between bands is already over 1 at 0.3 eV, the lowest energy that is looked at, so no onset is given. But it falls under 1 higher up. Counting only energies below 5 eV, it stays there longest from 2.58 eV, and that stretch ends at 2.87 eV. It is over 1 at the plasmon, so no clear window, in which it would stay under 1, opens there.", "At 633 nm, by axis, ε is 0.62 + 1.7i along a, 0.62 + 1.7i along b and −1.4 + 3.6i along c. Depending on the polarisation, it reflects 12% along a, 12% along b and 37% along c, a contrast of 25 points.", "Between 0.5 and 5 eV, a small sphere of it in water absorbs with its most prominent peak at 1.55 eV, where its cross-section for each volume is 47 μm² per μm³ and ε is −3.3 + 2.1i for the polarisation that absorbs most. The sphere's plasmon needs ε₁ near −3.5 and a small ε₂.", "From 0.77 eV to 1.13 eV the crystal is hyperbolic: ε₁ is negative for one polarisation and positive for another, and in both larger in size than ε₂. The loss matters least at 0.96 eV, where ε is −20 + 4.7i along a, −24 + 16i along b and 14 + 9.6i along c. Its lower end is set by the positive ε₁, and just beyond it ε is 8.6 + 8.9i along c. Its upper end is set by the positive ε₁, and just beyond it ε is 16 + 16i along c."]}, "run_times": {"this_property": ["r²SCAN single point with independent-particle optics (22 atoms, 160 k-points, 283 bands, k·p interpolation between the k-points): 2.1 min on 16 vCPUs (AMD EPYC)."]}}